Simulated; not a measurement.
{"formula": "FeUO4", "space_group": "Pca2_1", "property": "orbital make-up of the electronic states", "method": {"name": "r²SCAN+U (U = 2.5 eV on Fe and 1 eV on uranium), with Löwdin's projections of the states", "program": "dft", "known_error": "We haven't tested it with a U on an f shell, and without a U another choice of orbitals often changes a share by 10 to 60% of itself, and typically moves a centre by 0.1 eV, or by 0.3 for an early metal's d and 0.7 for a metal's p."}, "notes": ["The DFT code projects the states on free atoms' orbitals, made orthogonal by Löwdin's method, and our own script averages over energy, so counts and shares are approximate.", "A shell's centre is the mean energy of the middle 80% of its filled states, over all its element's atoms, and its marks are the means around their 10% and 90% points. Its count includes its share of the bonds, so a formally empty shell has one too.", "What a shell has below the lowest energy that is counted, as in the 2s bands of N, O and F, is left out, so its count can be short.", "Energies are from the valence-band top, and states are counted down to −12 eV. A shell may have gaps between its marks, so its centre is a mean and needn't be a level. Weight in a distant band can pull a mark far out, and the centre too.", "The U lowers the filled states of the shell that it acts on and raises the empty ones, so these figures depend on its size.", "In reality the 5f states of U are much changed by spin–orbit coupling and by correlation, which are left out, so their figures are only a rough guide.", "The shares of the highest filled and the lowest empty state are means over any states that are degenerate with them. Those within 0.3 eV can differ, since a flatter band nearby can outweigh that state.", "The rest of the states lies in shells that aren't named, such as most elements' outer s, or in no orbital, as between the atoms. Most metals' empty p shells aren't projected on, so their neighbours' counts and shares take in part of that weight.", "The d shell of U is wide enough to take in part of the neighbours' states, so its weight in the filled states can be too high.", "The remaining notes are on the crystal's structure and ground state.", "A real form can lie above another if it is made at high pressure or temperature. DFT can also misrank two forms, as r²SCAN puts rutile above anatase, and hcp Co above bcc.", "In our tests on oxides, the gap in r²SCAN with a U missed measured ones by 0.5 eV on average, and was about as often too wide as too narrow.", "With spin–orbit coupling a gap in r²SCAN+U is usually too narrow, so it needn't be nearer the real one than the gap without.", "r²SCAN+U can choose the wrong magnetic order, or give one to a crystal that really has none.", "With a U, an order of the d orbitals can distort a crystal far more than it really does."], "caution": "The crystal's structure or ground state is in some doubt; see the notes after the results.", "structure": {"cell": {"a": 11.923, "b": 4.888, "c": 5.258}, "sites": [["Fe", "4a", 0.1922, 0.2486, 0], ["U", "4a", 0.0759, 0.75, 0.4927], ["O", "4a", 0.0509, 0.4681, 0.8379], ["O", "4a", 0.0578, 0.0291, 0.1477], ["O", "4a", 0.1843, 0.9921, 0.6598], ["O", "4a", 0.1902, 0.4926, 0.3416]], "relaxed_in": "r²SCAN+U (U = 2.5 eV on Fe and 1 eV on uranium)", "starting_structure": "a measured one from the Crystallography Open Database"}, "values": {"filled_shells": {"Fe 3d": {"electrons_per_atom": 6.1, "centre_eV": -3.53, "lower_mark_eV": -6.1, "upper_mark_eV": -0.3}, "U 6d": {"electrons_per_atom": 1.6, "centre_eV": -5.03, "lower_mark_eV": -6.4, "upper_mark_eV": -2.9}, "U 5f": {"electrons_per_atom": 2.4, "centre_eV": -3.38, "lower_mark_eV": -5.1, "upper_mark_eV": -1.4}, "O 2p": {"electrons_per_atom": 4.7, "centre_eV": -3.93, "lower_mark_eV": -6.0, "upper_mark_eV": -2.0}}, "shares_within_0.3_eV_of_the_valence_band_top_percent": {"Fe 3d": 85, "U 5f": 7, "O 2p": 6, "U 6d": 1, "the rest": 1}, "shares_within_0.3_eV_of_the_conduction_band_bottom_percent": {"U 5f": 96, "O 2p": 2, "Fe 3d": 1, "the rest": 1}, "shares_of_the_highest_filled_state_percent": {"Fe 3d": 86, "O 2p": 7, "U 5f": 5, "U 6d": 1, "the rest": 1}, "shares_of_the_lowest_empty_state_percent": {"U 5f": 99}}, "ground_state": {"method": "r²SCAN+U", "program": "dft", "energy_above_hull_meV_per_atom": 114, "magnetic_order": "antiferromagnetic"}, "notes_on_the_results": {"notes": ["The remaining notes are on the crystal's structure and ground state.", "The crystal's relaxation began in space group Pbcn with 24 atoms in the primitive cell, and didn't keep that symmetry.", "Another structure of this formula, a measured one (COD 1008066) in space group Pbcn, lies 111 meV per atom below the crystal.", "The electrons with a U may settle in several states, and this is the lowest that a search found in this cell.", "The ground state's band edges weren't searched for again with spin–orbit coupling, so its gap with that may be too wide."]}, "run_times": {"this_property": ["r²SCAN+U single point with density of states (48 atoms, 54 k-points, 330-point k-mesh for the density of states, spin-polarised): 8.4 min on 16 vCPUs (AMD EPYC)."]}}